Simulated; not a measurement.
{"subject": "A step of wet etching: the Hf–O bond of HfF₃–OSi(OH)₃, attacked in water by F⁻, with 3 further water molecules", "context": "The cluster is a free molecule that stands for one site of a silicate of Hf, with no lattice to hold it. A metal starts with at most four neighbours here, fewer than it has in many solids, and so may react far more easily than its film. Its levels include its uptake of water, which is taken to be fast, so they aren't like for like with a nonmetal's. It can take up only the case's own few waters, which it shares with any second metal, so it may still have too few. The etchant is met in ammonium fluoride and buffered HF. Clusters and etchants are crossed systematically, so this needn't be a workable etch, and one step's rate isn't a film's etch rate.", "cluster_smiles": "O[Si](O)(O)[O:2][Hf:1]([F])([F])[F]", "etchant_smiles": "[F-:3]", "numbered_atoms": "1 is the centre, 2 leaves it, and 3 or an atom like it attacks. Protons on N, O, S and halogens are free to move, so the names are of the starting forms.", "total_charge": -1, "method": {"search": "A learned potential (OrbMol-v2), with a correction for the solvent that we fitted to DFT, searched at random for the complexes, intermediates and saddles, with protons passing directly or by way of the other molecules. It kept only paths on which the named etchant breaks the named bond, though a water may bind the centre too, and which leave the cluster's other bonds whole. So an attack by another of the molecules, on another bond or on a capping group may be faster. It also left out structures with a further bridge to a metal, which can be much lower. Most of that search ran on a quicker network that we taught to copy the potential, which then refined the lowest. A second search tried more of the waters on each metal, and other ways of sharing them and their protons, at the minima and saddles of the likelier paths, and a third did so again at those that then seemed to decide the barrier. DFT converged those that seemed clearly lower, and ωB97M-V chose among them. B3LYP-D4 binds each of a metal's ligands about 10 kJ/mol more weakly than ωB97M-V. That, and its liking for H₃O⁺, were then allowed for in choosing those forms, the paths and the side wells. All structures are closed shells, so no path by way of radicals, or of the solid's own electrons and holes, was searched.", "structures_and_vibrations": "B3LYP-D4 in PySCF, in a C-PCM continuum of water with SMD's radii (but at least 2 Å for metals), then converged the lowest candidates, followed each saddle downhill to both its ends by relaxations in short steps, and gave the vibrations, by differences of its forces. Its basis is def2-SVP on H to F, and def2-TZVP on heavier atoms without the main groups' f functions, with diffuse functions on N, chalcogens and halogens. Every structure, vibration and energy here is from DFT or beyond. ", "energies": "Final energies are single points by PySCF, in the def2-TZVPD basis with density fitting, in SMD's continuum of water at 25 °C, with SMD18's radii for Br and I and at least 2 Å for each metal. Elements past Kr have def2's scalar-relativistic core potentials, and there is no other relativity, no spin–orbit coupling and no counterpoise correction. The second continuum is C-PCM, with 1.2 times the van der Waals radii (1.32 Å for H, and at least 2.4 Å for metals) and no surface tensions. The values in a vacuum are on the same structures. There most ions with two or more negative charges don't bind their last electrons, which only the basis holds in. CCSD(T) is a composite estimate of its basis limit in a vacuum, with ωB97M-V's solvation energy added: Hartree–Fock in quadruple zeta, MP2's correlation extrapolated from triple and quadruple zeta (both by PySCF), and Psi4's DLPNO-CCSD(T) less its local MP2 in triple zeta, with its normal cut-offs, but for a tight one on pairs and looser ones on triples. The bases are jun-cc-pV(n+d)Z for H, B to F and Al to Cl, cc-pwCVnZ for the d block, and aug-cc-pwCVnZ less its highest diffuse shell for the heavier p block, with core potentials from Cu on. The d block's outer cores and the heavier p block's d shells are correlated, and other cores are frozen. On 14 small reactions of ours, the local approximation was 0.014 eV (0.6% of their mean size) from canonical CCSD(T) on average, and at most 0.04 eV (3%), and bound every complex a little too weakly.", "charges_and_bond_orders": "Charges, Wiberg's bond orders (both in intrinsic atomic orbitals) and frontier levels are ωB97M-V's in SMD. Atoms are numbered by their lines in that point's own structure, and angles are in degrees.", "free_energies": "A free energy adds to each method's energy the zero-point and thermal terms of a rigid rotor and harmonic oscillator, with Grimme's free-rotor entropy for soft modes, at 1 mol/L. Each state is the lowest arrangement that was found for it, with no symmetry number or entropy of conformers, so values are for one bond. Changes of conformer and of hydrogen bonds, the moves of protons away from an intermediate's centre or within the reactants' and products' complexes, and a metal's uptake of water are all taken to be fast.", "barriers_and_rates": "The barrier is the largest rise in free energy along the path, from the separate reactants, their complex, or any intermediate that is reached before that rise's top. B3LYP-D4, with estimated thermal terms, judges which minima off the path are so reached. But where such a minimum seemed deep enough to raise the barrier, and its way in lay within about 30 kJ/mol of that top, ωB97M-V at 25 °C settles it for all methods. Every method's barrier is along the path that is lowest by ωB97M-V, which needn't be its own lowest. Rates are Eyring's, with no tunnelling or recrossing. The continuum is that of pure water at 25 °C at every temperature, which is a rough stand-in for a hot or concentrated bath, and its own entropy is counted in the energy. Bringing molecules together costs a gas's entropy here, so a barrier from the separate reactants probably grows too fast with temperature, by roughly 15 kJ/mol in 100 K, and these rates give no reliable activation energy."}, "known_errors": "These calculations missed their check against measurements, in every method. On 31 measured rates of molecules in water, ωB97M-V's barriers are 13 kJ/mol (17%) off on average, which is over a hundredfold in rate. It orders 49 of 53 clearly different pairs of molecules' rates rightly, but its differences are about as far off as the measured ones are large. Against 19 etch rates of Si, Ge and their compounds, each taken as one site's barrier, it's 27 kJ/mol (30%) off, and orders only 16 of 21 clear pairs rightly, so it doesn't predict selectivities. Its 22 activation energies are 30 kJ/mol (51%) too low on average. No molecule tested an oxidation, fluoride's attack on Si, or any bond of Si or Ge but Si–O, and nothing tested HfO₂, ZrO₂, a low-k film or any III–V compound but AlN. For metals, ωB97M-V's barriers are 15 kJ/mol (29%) too low on average for eight exchanges on dissolved Al and Ga. Against nine etch rates of metals' oxides they are 44 (54%) too low, and order only 8 of 14 clear pairs rightly. In our own tests, three new searches in place of the one, with an earlier and less thorough way of following them up, moved 102 barriers by 4 kJ/mol (6%) on average, 13 of them by over 10, and by at most 26. Converging and vibrating the structures again in a triple-zeta basis on every atom moved 21 smaller cases' barriers by 1.2 kJ/mol (1.4%) on average, and by at most 4. The forces leave out the grid's response. Adding it, on a finer grid, moved 34 structures' free energies by 0.3 kJ/mol on average (0.4% of a typical barrier), and by at most 3.", "separate_reactants": {"about": "The zero of every level is the cluster alone at 1 mol/L, and the etchant together with its waters at 1 mol/L, each in the continuum. Its metal has taken up no more water there, so the other levels include any that it then binds.", "cluster": {"centre": "Hf6", "centre's_charge": 2.11, "centre's_neighbours": [{"atoms": "Hf6–O5", "group": "O(Si), which leaves", "length_ang": 1.948, "bond_order": 0.89, "charge": -0.94, "hydrogen_bonds_accepted": 0}, {"atoms": "Hf6–F7", "group": "F", "length_ang": 1.946, "bond_order": 0.76, "charge": -0.55, "hydrogen_bonds_accepted": 0, "angle_from_the_leaving_atom": 109}, {"atoms": "Hf6–F8", "group": "F", "length_ang": 1.944, "bond_order": 0.76, "charge": -0.55, "hydrogen_bonds_accepted": 0, "angle_from_the_leaving_atom": 108}, {"atoms": "Hf6–F9", "group": "F", "length_ang": 1.947, "bond_order": 0.75, "charge": -0.55, "hydrogen_bonds_accepted": 0, "angle_from_the_leaving_atom": 109}], "highest_filled_eV": -11.519, "lowest_empty_eV": 0.431}, "etchant_with_its_waters": {"molecules": "F⁻ + 3 H₂O", "highest_filled_eV": -11.043, "imaginary_modes_counted_as_real_per_cm": ["44i"]}}, "mechanism": "binding first: the metal takes a new group, beside its waters or in place of one, and the bond breaks afterwards", "lowest_path_found": [{"point": "the reactants' complex", "molecules": "HfSiH₇O₆F₃ + F⁻ + H₂O", "free_energy_at_25_C_kJ_per_mol": {"ωB97M-V": -98.1, "PBE0-D3(BJ)": -86.2, "r²SCAN-D4": -102.3, "LC-ωPBE-D3(BJ)": -89.1, "ωB97M-V in C-PCM": -147.7}, "energy_without_thermal_terms_by_ωB97M-V_kJ_per_mol": -184.8, "centre": "Hf6", "centre's_charge": 1.84, "centre's_neighbours": [{"atoms": "Hf6–O5", "group": "O(Si), which leaves", "length_ang": 2.017, "bond_order": 0.74, "charge": -0.97, "hydrogen_bonds_accepted": 0}, {"atoms": "Hf6–F7", "group": "F", "length_ang": 1.989, "bond_order": 0.68, "charge": -0.58, "hydrogen_bonds_accepted": 0, "angle_from_the_leaving_atom": 97}, {"atoms": "Hf6–F8", "group": "F", "length_ang": 1.986, "bond_order": 0.69, "charge": -0.58, "hydrogen_bonds_accepted": 0, "angle_from_the_leaving_atom": 97}, {"atoms": "Hf6–F9", "group": "F", "length_ang": 2.014, "bond_order": 0.62, "charge": -0.61, "hydrogen_bonds_accepted": 0, "angle_from_the_leaving_atom": 164}, {"atoms": "Hf6–O12", "group": "OH₂", "length_ang": 2.267, "bond_order": 0.35, "charge": -0.72, "hydrogen_bonds_accepted": 0, "angle_from_the_leaving_atom": 85}, {"atoms": "Hf6–O13", "group": "OH₂", "length_ang": 2.236, "bond_order": 0.39, "charge": -0.73, "hydrogen_bonds_accepted": 0, "angle_from_the_leaving_atom": 86}]}, {"point": "saddle 1", "what": "Between the two ends of its descents, Hf6–F10 forms.", "unstable_mode_per_cm": "117i", "that_mode_mostly_changes": ["Hf6–F10"], "free_energy_at_25_C_kJ_per_mol": {"ωB97M-V": -62.1, "PBE0-D3(BJ)": -45.9, "r²SCAN-D4": -65.2, "LC-ωPBE-D3(BJ)": -50.3, "ωB97M-V in C-PCM": -114.7}, "energy_without_thermal_terms_by_ωB97M-V_kJ_per_mol": -154.4, "centre": "Hf6", "centre's_charge": 1.84, "centre's_neighbours": [{"atoms": "Hf6–O5", "group": "O(Si), which leaves", "length_ang": 2.031, "bond_order": 0.7, "charge": -0.99, "hydrogen_bonds_accepted": 0}, {"atoms": "Hf6–F7", "group": "F", "length_ang": 2.002, "bond_order": 0.64, "charge": -0.6, "hydrogen_bonds_accepted": 0, "angle_from_the_leaving_atom": 158}, {"atoms": "Hf6–F8", "group": "F", "length_ang": 1.992, "bond_order": 0.68, "charge": -0.58, "hydrogen_bonds_accepted": 0, "angle_from_the_leaving_atom": 98}, {"atoms": "Hf6–F9", "group": "F", "length_ang": 1.988, "bond_order": 0.69, "charge": -0.58, "hydrogen_bonds_accepted": 0, "angle_from_the_leaving_atom": 98}, {"atoms": "Hf6–F10", "group": "F", "length_ang": 2.825, "bond_order": 0.11, "charge": -0.69, "hydrogen_bonds_accepted": 3, "angle_from_the_leaving_atom": 77}, {"atoms": "Hf6–O12", "group": "OH₂", "length_ang": 2.278, "bond_order": 0.34, "charge": -0.74, "hydrogen_bonds_accepted": 0, "angle_from_the_leaving_atom": 88}, {"atoms": "Hf6–O13", "group": "OH₂", "length_ang": 2.317, "bond_order": 0.31, "charge": -0.73, "hydrogen_bonds_accepted": 0, "angle_from_the_leaving_atom": 87}]}, {"point": "intermediate 1", "what": "an intermediate with the bond whole, and a new group other than water on the metal", "molecules": "HfSiH₅O₅F₄⁻ + 2 H₂O", "free_energy_at_25_C_kJ_per_mol": {"ωB97M-V": -123.7, "PBE0-D3(BJ)": -107.8, "r²SCAN-D4": -122.9, "LC-ωPBE-D3(BJ)": -111.5, "ωB97M-V in C-PCM": -176.6}, "energy_without_thermal_terms_by_ωB97M-V_kJ_per_mol": -209.9, "centre": "Hf6", "centre's_charge": 1.84, "centre's_neighbours": [{"atoms": "Hf6–O5", "group": "O(Si), which leaves", "length_ang": 2.039, "bond_order": 0.7, "charge": -0.99, "hydrogen_bonds_accepted": 0}, {"atoms": "Hf6–F7", "group": "F", "length_ang": 2.055, "bond_order": 0.54, "charge": -0.6, "hydrogen_bonds_accepted": 1, "angle_from_the_leaving_atom": 90}, {"atoms": "Hf6–F8", "group": "F", "length_ang": 2.012, "bond_order": 0.63, "charge": -0.61, "hydrogen_bonds_accepted": 0, "angle_from_the_leaving_atom": 92}, {"atoms": "Hf6–F9", "group": "F", "length_ang": 1.991, "bond_order": 0.68, "charge": -0.58, "hydrogen_bonds_accepted": 0, "angle_from_the_leaving_atom": 98}, {"atoms": "Hf6–F10", "group": "F", "length_ang": 2.022, "bond_order": 0.61, "charge": -0.62, "hydrogen_bonds_accepted": 0, "angle_from_the_leaving_atom": 167}, {"atoms": "Hf6–O11", "group": "OH₂", "length_ang": 2.28, "bond_order": 0.34, "charge": -0.72, "hydrogen_bonds_accepted": 0, "angle_from_the_leaving_atom": 85}]}, {"point": "saddle 2", "what": "Between the two ends of its descents, H19 moves from O11 to O12 and H20 moves from O12 to O5.", "unstable_mode_per_cm": "599i", "that_mode_mostly_changes": ["O5–H20", "O12–H20"], "free_energy_at_25_C_kJ_per_mol": {"ωB97M-V": -86.6, "PBE0-D3(BJ)": -77.4, "r²SCAN-D4": -97.4, "LC-ωPBE-D3(BJ)": -79.3, "ωB97M-V in C-PCM": -134.9}, "energy_without_thermal_terms_by_ωB97M-V_kJ_per_mol": -159.3, "centre": "Hf6", "centre's_charge": 1.85, "centre's_neighbours": [{"atoms": "Hf6–O5", "group": "O(Si), which leaves", "length_ang": 2.224, "bond_order": 0.42, "charge": -0.95, "hydrogen_bonds_accepted": 1}, {"atoms": "Hf6–F7", "group": "F", "length_ang": 2.007, "bond_order": 0.64, "charge": -0.61, "hydrogen_bonds_accepted": 0, "angle_from_the_leaving_atom": 91}, {"atoms": "Hf6–F8", "group": "F", "length_ang": 1.992, "bond_order": 0.68, "charge": -0.58, "hydrogen_bonds_accepted": 0, "angle_from_the_leaving_atom": 175}, {"atoms": "Hf6–F9", "group": "F", "length_ang": 2.044, "bond_order": 0.56, "charge": -0.59, "hydrogen_bonds_accepted": 1, "angle_from_the_leaving_atom": 86}, {"atoms": "Hf6–F10", "group": "F", "length_ang": 2.049, "bond_order": 0.56, "charge": -0.59, "hydrogen_bonds_accepted": 1, "angle_from_the_leaving_atom": 84}, {"atoms": "Hf6–O11", "group": "OH", "length_ang": 2.1, "bond_order": 0.61, "charge": -0.87, "hydrogen_bonds_accepted": 1, "angle_from_the_leaving_atom": 87}], "other_changing_bonds": [{"atoms": "O5–H20", "length_ang": 1.28, "bond_order": 0.35}, {"atoms": "O11–H19", "length_ang": 1.507, "bond_order": 0.2}, {"atoms": "O12–H19", "length_ang": 1.043, "bond_order": 0.62}, {"atoms": "O12–H20", "length_ang": 1.156, "bond_order": 0.47}], "other_imaginary_modes_counted_as_real_per_cm": ["5i"]}, {"point": "intermediate 2", "what": "an intermediate with the bond whole, and a new group other than water on the metal", "molecules": "HfSiH₅O₅F₄⁻ + 2 H₂O", "free_energy_at_25_C_kJ_per_mol": {"ωB97M-V": -95.0, "PBE0-D3(BJ)": -81.8, "r²SCAN-D4": -99.0, "LC-ωPBE-D3(BJ)": -84.7, "ωB97M-V in C-PCM": -147.6}, "energy_without_thermal_terms_by_ωB97M-V_kJ_per_mol": -175.7, "centre": "Hf6", "centre's_charge": 1.86, "centre's_neighbours": [{"atoms": "Hf6–O5", "group": "OH(Si), which leaves", "length_ang": 2.326, "bond_order": 0.31, "charge": -0.87, "hydrogen_bonds_accepted": 0}, {"atoms": "Hf6–F7", "group": "F", "length_ang": 2.002, "bond_order": 0.64, "charge": -0.61, "hydrogen_bonds_accepted": 0, "angle_from_the_leaving_atom": 87}, {"atoms": "Hf6–F8", "group": "F", "length_ang": 2.043, "bond_order": 0.57, "charge": -0.6, "hydrogen_bonds_accepted": 1, "angle_from_the_leaving_atom": 83}, {"atoms": "Hf6–F9", "group": "F", "length_ang": 1.979, "bond_order": 0.71, "charge": -0.57, "hydrogen_bonds_accepted": 0, "angle_from_the_leaving_atom": 177}, {"atoms": "Hf6–F10", "group": "F", "length_ang": 2.037, "bond_order": 0.57, "charge": -0.59, "hydrogen_bonds_accepted": 1, "angle_from_the_leaving_atom": 84}, {"atoms": "Hf6–O11", "group": "OH", "length_ang": 2.069, "bond_order": 0.66, "charge": -0.88, "hydrogen_bonds_accepted": 1, "angle_from_the_leaving_atom": 84}]}, {"point": "saddle 3", "what": "Between the two ends of its descents, Hf6–O5 breaks.", "unstable_mode_per_cm": "105i", "that_mode_mostly_changes": ["O5–Hf6"], "free_energy_at_25_C_kJ_per_mol": {"ωB97M-V": -70.8, "PBE0-D3(BJ)": -50.9, "r²SCAN-D4": -72.5, "LC-ωPBE-D3(BJ)": -56.4, "ωB97M-V in C-PCM": -122.9}, "energy_without_thermal_terms_by_ωB97M-V_kJ_per_mol": -151.1, "centre": "Hf6", "centre's_charge": 1.84, "centre's_neighbours": [{"atoms": "Hf6–O5", "group": "OH(Si), which leaves", "length_ang": 2.838, "bond_order": 0.12, "charge": -0.89, "hydrogen_bonds_accepted": 0}, {"atoms": "Hf6–F7", "group": "F", "length_ang": 2.008, "bond_order": 0.63, "charge": -0.61, "hydrogen_bonds_accepted": 0, "angle_from_the_leaving_atom": 83}, {"atoms": "Hf6–F8", "group": "F", "length_ang": 2.048, "bond_order": 0.55, "charge": -0.6, "hydrogen_bonds_accepted": 1, "angle_from_the_leaving_atom": 94}, {"atoms": "Hf6–F9", "group": "F", "length_ang": 2.005, "bond_order": 0.65, "charge": -0.6, "hydrogen_bonds_accepted": 0, "angle_from_the_leaving_atom": 154}, {"atoms": "Hf6–F10", "group": "F", "length_ang": 2.046, "bond_order": 0.56, "charge": -0.63, "hydrogen_bonds_accepted": 0, "angle_from_the_leaving_atom": 61}, {"atoms": "Hf6–O11", "group": "OH", "length_ang": 2.067, "bond_order": 0.68, "charge": -0.85, "hydrogen_bonds_accepted": 1, "angle_from_the_leaving_atom": 68}, {"atoms": "Hf6–O13", "group": "OH₂", "length_ang": 2.34, "bond_order": 0.31, "charge": -0.69, "hydrogen_bonds_accepted": 0, "angle_from_the_leaving_atom": 133}]}, {"point": "the products' complex", "molecules": "HfH₃O₂F₄⁻ + SiH₄O₄ + H₂O", "free_energy_at_25_C_kJ_per_mol": {"ωB97M-V": -102.8, "PBE0-D3(BJ)": -88.2, "r²SCAN-D4": -104.9, "LC-ωPBE-D3(BJ)": -91.5, "ωB97M-V in C-PCM": -153.6}, "energy_without_thermal_terms_by_ωB97M-V_kJ_per_mol": -183.5, "centre": "Hf6", "centre's_charge": 1.85, "centre's_neighbours": [{"atoms": "Hf6–O5", "group": "OH(Si), which leaves", "length_ang": 4.111, "bond_order": 0, "charge": -0.96, "hydrogen_bonds_accepted": 0}, {"atoms": "Hf6–F7", "group": "F", "length_ang": 2.048, "bond_order": 0.56, "charge": -0.6, "hydrogen_bonds_accepted": 1}, {"atoms": "Hf6–F8", "group": "F", "length_ang": 1.991, "bond_order": 0.68, "charge": -0.58, "hydrogen_bonds_accepted": 0}, {"atoms": "Hf6–F9", "group": "F", "length_ang": 2.044, "bond_order": 0.56, "charge": -0.59, "hydrogen_bonds_accepted": 1}, {"atoms": "Hf6–F10", "group": "F", "length_ang": 2.005, "bond_order": 0.64, "charge": -0.61, "hydrogen_bonds_accepted": 0}, {"atoms": "Hf6–O11", "group": "OH₂", "length_ang": 2.266, "bond_order": 0.36, "charge": -0.72, "hydrogen_bonds_accepted": 0}, {"atoms": "Hf6–O13", "group": "OH", "length_ang": 2.065, "bond_order": 0.68, "charge": -0.86, "hydrogen_bonds_accepted": 1}]}], "barrier": {"at_25_C_kJ_per_mol": {"ωB97M-V": 52.8, "PBE0-D3(BJ)": 56.9, "r²SCAN-D4": 50.4, "LC-ωPBE-D3(BJ)": 55.1, "ωB97M-V in C-PCM": 53.7}, "range_over_the_methods_kJ_per_mol": 6.5, "that_range_as_percent_of_ωB97M-V's_barrier": 12, "by_ωB97M-V_it_runs": "from intermediate 1 to saddle 3", "its_parts_by_ωB97M-V_kJ_per_mol": {"energy_in_a_vacuum": 15.8, "the_continuum": 43.0, "zero_point_energy": -6.5, "thermal_enthalpy": -0.3, "minus_T_times_entropy": 0.8}, "the_same_rise_by_the_structures'_B3LYP-D4_kJ_per_mol": 68.0}, "rates": [{"celsius": 25, "barrier_by_ωB97M-V_kJ_per_mol": 52.8, "log10_of_the_rate_per_second_with_1_mol_per_L_of_etchant": {"ωB97M-V": 3.5, "PBE0-D3(BJ)": 2.8, "r²SCAN-D4": 4.0, "LC-ωPBE-D3(BJ)": 3.1, "ωB97M-V in C-PCM": 3.4}}, {"celsius": 80, "barrier_by_ωB97M-V_kJ_per_mol": 53.0, "log10_of_the_rate_per_second_with_1_mol_per_L_of_etchant": {"ωB97M-V": 5.0, "PBE0-D3(BJ)": 4.4, "r²SCAN-D4": 5.4, "LC-ωPBE-D3(BJ)": 4.7, "ωB97M-V in C-PCM": 4.9}}], "net_reaction": {"about": "That bond's reaction with the neutral reagent, between separate molecules in the continuum with no explicit water, each at 1 mol/L but for water, which is pure. Against eight measured equilibria, ωB97M-V's net reactions are 28 kJ/mol (109%) too favourable for the four in which HF replaces a borate's OH, and 6 (47%) off on average for the rest. Against the NBS tables (Wagman et al., J. Phys. Chem. Ref. Data 11, Suppl. 2, 1982), ωB97M-V in SMD hydrates a lone HF 14 kJ/mol (43%) too weakly, and a water 4 kJ/mol (16%) too strongly, which by itself makes the side with HF too high.", "smiles": "F + O[Si](O)(O)[O][Hf]([F])([F])[F] >> O[Si](O)(O)O + [F][Hf]([F])([F])[F]", "free_energy_at_25_C_kJ_per_mol": {"ωB97M-V": -36.7, "PBE0-D3(BJ)": -35.3, "r²SCAN-D4": -41.2, "LC-ωPBE-D3(BJ)": -37.6, "CCSD(T)": -33.5, "ωB97M-V in C-PCM": -28.5}, "energy_without_thermal_terms_by_ωB97M-V_kJ_per_mol": -25.7}, "other_saddles_or_held_points": {"about": "These are the structures' own B3LYP-D4 energies, with no thermal terms, above the reactants' complex. None is on the paths above.", "list": [{"between": ["the products' complex", "intermediate 1"], "is_a_saddle": true, "energy_kJ_per_mol": 60.5, "changing_bonds_ang": ["O–Hf 2.92", "O–H 1.53", "O–H 1.02"]}]}, "starts_in_the_search": 12126, "series": ["MF₃–OSi(OH)₃, in which what changes is the element M", "HfF₃–OSi(OH)₃ with each etchant"], "structures_ang": {"the separate cluster": ["O -1.074 1.749 0.875", "Si 0.309 0.904 0.646", "O 1.384 1.910 -0.067", "O 1.001 0.408 2.047", "O -0.088 -0.357 -0.285", "Hf -0.691 -1.782 -1.468", "F -2.541 -2.209 -1.040", "F -0.577 -1.147 -3.302", "F 0.456 -3.336 -1.223", "H -1.050 2.538 1.436", "H 2.301 1.616 -0.176", "H 0.572 -0.295 2.557"], "the reactants' complex": ["O -0.648 -2.215 1.356", "Si -1.264 -1.697 -0.080", "O -0.384 -2.255 -1.348", "O -2.738 -2.423 -0.120", "O -1.352 -0.086 -0.129", "Hf -0.930 1.887 -0.150", "F -2.254 2.449 1.224", "F -2.088 2.377 -1.688", "F 0.016 3.665 -0.137", "F 1.828 -0.877 -1.346", "O 1.788 -0.867 1.229", "O 0.505 1.412 1.539", "O 0.740 1.339 -1.533", "H 0.252 -1.861 1.531", "H 0.488 -1.787 -1.460", "H -3.312 -2.239 -0.878", "H 2.642 -1.026 1.659", "H 1.944 -0.908 0.240", "H 1.099 2.111 1.854", "H 1.048 0.567 1.479", "H 1.214 0.427 -1.481", "H 1.405 2.005 -1.764"], "saddle 1": ["O -1.104 -2.359 2.043", "Si -0.307 -1.550 0.854", "O -0.412 -2.546 -0.465", "O 1.244 -1.316 1.321", "O -0.983 -0.156 0.430", "Hf -0.808 1.781 -0.154", "F 0.091 3.536 -0.498", "F -2.423 2.504 0.763", "F -1.967 1.680 -1.767", "F 1.826 1.091 0.596", "O 0.122 -1.240 -2.843", "O 0.716 1.089 -1.698", "O 0.054 2.193 1.957", "H -1.025 -2.023 2.949", "H -0.067 -3.449 -0.392", "H 1.594 -0.414 1.064", "H 0.872 -1.657 -3.294", "H -0.056 -1.807 -2.056", "H 1.490 0.947 -1.104", "H 0.531 0.220 -2.161", "H 0.950 1.796 1.775", "H -0.341 1.679 2.680"], "intermediate 1": ["O -0.761 1.955 -1.488", "Si -1.408 0.442 -1.400", "O -2.933 0.522 -2.010", "O -0.561 -0.594 -2.364", "O -1.477 -0.079 0.116", "Hf -0.968 -0.661 2.003", "F 0.388 0.879 2.127", "F -2.162 -2.277 1.897", "F -2.328 0.409 2.986", "F -0.119 -1.435 3.666", "O 0.673 -1.877 0.989", "O 1.593 1.801 -0.050", "O 1.893 -0.701 -1.058", "H 0.105 2.060 -1.030", "H -3.045 0.820 -2.924", "H 0.366 -0.741 -2.074", "H 1.180 -1.484 0.219", "H 2.766 -1.003 -1.350", "H 2.246 2.499 0.105", "H 1.229 1.553 0.834", "H 1.322 -2.322 1.556", "H 2.001 0.233 -0.748"], "saddle 2": ["O -1.585 -1.743 -1.246", "Si -0.318 -1.909 -0.233", "O 0.567 -3.088 -0.953", "O -0.753 -2.402 1.271", "O 0.498 -0.495 -0.085", "Hf 0.694 1.131 1.419", "F 2.393 0.326 2.121", "F 0.716 2.565 2.801", "F -1.057 1.864 0.660", "F -0.378 -0.130 2.627", "O 1.736 2.205 -0.054", "O 1.524 0.612 -1.974", "O -2.841 0.622 -0.919", "H -2.106 -0.901 -1.152", "H 1.318 -3.454 -0.464", "H -0.702 -1.692 1.949", "H 0.866 0.894 -2.633", "H 2.633 2.528 0.120", "H 1.702 1.421 -1.341", "H 0.995 -0.022 -1.166", "H -2.229 1.115 -0.324", "H -3.671 0.553 -0.425"], "intermediate 2": ["O 0.659 1.568 -1.938", "Si 1.159 0.127 -1.383", "O 2.434 0.194 -0.383", "O 1.462 -0.718 -2.748", "O -0.057 -0.593 -0.485", "Hf -0.407 -0.965 1.784", "F -0.340 -2.925 1.384", "F -2.373 -0.957 1.229", "F -0.779 -1.216 3.712", "F -0.483 1.069 1.892", "O 1.655 -0.824 1.897", "O -0.380 3.039 0.050", "O -2.443 -0.943 -1.468", "H 0.286 2.187 -1.252", "H 2.264 -0.174 0.540", "H 1.891 -1.583 -2.671", "H -0.426 2.384 0.784", "H 2.195 -1.606 2.086", "H 0.215 3.735 0.368", "H -0.938 -0.712 -0.973", "H -2.817 -0.148 -1.880", "H -2.776 -0.939 -0.546"], "saddle 3": ["O 2.338 0.025 -3.283", "Si 1.670 0.402 -1.834", "O 2.909 0.195 -0.802", "O 1.018 1.892 -1.875", "O 0.388 -0.560 -1.427", "Hf -1.659 -0.124 0.490", "F -2.842 -0.811 -0.981", "F -0.341 0.373 1.977", "F -3.138 0.930 1.338", "F -0.693 -1.927 0.473", "O -1.178 1.614 -0.520", "O 2.326 0.158 1.811", "O -2.757 -1.536 1.999", "H 1.824 0.210 -4.082", "H 2.707 0.182 0.175", "H -2.266 -2.296 2.350", "H 1.347 0.217 1.907", "H -1.637 2.424 -0.255", "H 0.145 1.919 -1.365", "H 2.566 -0.696 2.204", "H -3.254 -1.149 2.738", "H 0.527 -1.440 -1.039"], "the products' complex": ["O 2.031 -1.384 -1.089", "Si 0.584 -2.077 -1.407", "O 0.787 -3.156 -2.616", "O -0.502 -0.946 -1.942", "O -0.088 -2.771 -0.108", "Hf -0.105 0.782 1.959", "F 0.374 2.746 1.633", "F 0.824 0.756 3.719", "F 1.608 0.213 1.000", "F -1.850 1.346 2.768", "O -1.059 1.010 -0.083", "O -0.348 3.490 -0.863", "O -0.710 -1.190 1.874", "H 2.023 -0.767 -0.320", "H 1.496 -3.813 -2.552", "H -0.276 -0.436 -2.736", "H -0.901 1.882 -0.534", "H -0.921 0.303 -0.759", "H -0.009 3.508 0.058", "H -1.055 4.153 -0.888", "H -0.325 -2.183 0.681", "H -1.577 -1.467 2.204"]}, "run_times": ["search by a learned potential (OrbMol-v2) plus a model of solvation, 6 runs (10 to 22 atoms): 97 to 1,530 s each on 16 vCPUs (AMD EPYC, Intel Xeon).", "convergence of saddles, with the descents to their ends, by B3LYP-D4 in C-PCM water, in PySCF, 5 runs (22 atoms): 565 to 815 s each on 8 vCPUs (AMD EPYC).", "relaxation of the lowest candidates by B3LYP-D4 in C-PCM water, in PySCF, 5 runs (12 to 22 atoms): 359 to 825 s each on 8 vCPUs (AMD EPYC).", "vibrations by B3LYP-D4 in C-PCM water, in PySCF, 8 runs (12 to 22 atoms): 134 to 1,146 s each on 16 vCPUs (AMD EPYC, Intel Xeon).", "def2-TZVPD single points in PySCF, in four functionals in SMD water, and in ωB97M-V also in C-PCM and a vacuum, 14 runs (2 to 22 atoms): 11 to 1,331 s each on 4 vCPUs (AMD EPYC, Intel Xeon).", "relaxation of the lowest candidates by B3LYP-D4 in C-PCM water, in PySCF, 4 runs (2 to 10 atoms): 12 to 149 s each on 4 vCPUs (AMD EPYC, Intel Xeon).", "vibrations by B3LYP-D4 in C-PCM water, in PySCF, 4 runs (2 to 10 atoms): 7 to 75 s each on 4 vCPUs (AMD EPYC, Intel Xeon).", "search by a learned potential (OrbMol-v2) plus a model of solvation, 3 runs (2 to 9 atoms): 11 to 208 s each on 4 vCPUs (AMD EPYC)."]}